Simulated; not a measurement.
{"film": "amorphous In–Ga oxide (In:Ga = 1:5)", "defect": "an oxygen vacancy", "method": "Plane-wave PAW DFT in VASP 6.6.1, with the potentials In_d, Ga_d_GW, Zn, O and H, at 450 eV, in a periodic amorphous cell of about 72 metal atoms, made self-consistent at the one k-point (¼, ¼, ¼). Each run begins with a rough one in PBEsol, which in a charged cell gives a BRMIX warning, as it starts from neutral atoms. Every run is a single point at a structure that r²SCAN relaxed in our DFT code, in a cell that a learned potential had quenched. A defect's structure is a minimum from a search about one site. It needn't be the lowest there, nor its charge the stable one. The cell has one defect for about 100 O, and a uniform background cancels any charge. Its O are matched to the perfect film's by the least movement, which also names any vacant site, and a distance from the defect is from the nearest of that site and its H. r²SCAN and LAK are meta-GGAs, and HSE06 is a screened hybrid. A quadrupole coupling, as NMR sees it, is C_Q = eQV_zz/h, where V_zz is the largest principal value in size of the electric field gradient at the nucleus, with the atoms at rest and no spin. η is that tensor's asymmetry, from 0 to 1, and near 1 the sign of C_Q means little. Q is 2.85783 for ²H, −25.58 for ¹⁷O, 772 for ¹¹⁵In, 107 for ⁷¹Ga and 122 for ⁶⁷Zn, in mb (Pyykkö, Mol. Phys. 116, 1328, 2018), the last good to 8%. The cores are frozen, so their polarisation is left out. The atoms described are any H, any hydroxyl's O, the nearest metal to any H on metal and, where electrons are trapped, the nearby metal or pair of metals whose spheres gain most s electrons in r²SCAN. Beside an H, those must also match the metals that hold the electrons in our DFT code. If that leaves no O or no metal, the most changed one is added, which is that within 4 Å whose 1s level the defect moves most, up or down. In, Ga and Zn count as bonded to O within 2.65, 2.35 and 2.5 Å, and to H within 2.45, 2.2 and 2.25, and H to O within 1.3.", "film's_making": "The film is modelled by 8 cubic, periodic and stoichiometric cells of 180 atoms, with no surface and no hydrogen of their own. A learned potential cooled each from a melt, at 10 K/ps from 1,900 to 700 K, at no pressure. r²SCAN relaxed the cells to zero pressure, though a cube keeps a shear stress of about 1 GPa, and aged them: it put a vacancy (neutral, and +2) or a proton at each O, or a hydride beside each metal atom, relaxed, undid that and relaxed again, and kept any form that was over 0.04 eV lower with no O–O or metal–metal bond. A wider search can still find lower ones. A sputtered or ALD film isn't made so, and its structure may differ.", "known_errors": "Against PySCF's r²SCAN with all electrons in 11 small molecules, the gradients at In, Ga and Zn were on average 10 to 12% too small with the usual potentials, and 2 to 4% with semicore ones, which free the next s and p shells. With either they were about 4% too small at O, and 3% too large at H. In four cells of amorphous InGaZnO₄, semicore potentials raised In's by 10%, Ga's by 9% and Zn's by 4%. No value here is corrected for that. In five defects' cells with the usual potentials, a cutoff of 600 eV or four k-points moved an element's in r²SCAN by under 1% on average. No larger cell was tried, and no second code has repeated a film.", "lab_check": "Against seven measured couplings of Zn, Ga and O in crystalline oxides and hydroxides, r²SCAN's median miss was 20%, which misses our bar of 15%, LAK's 20% and HSE06's 18%. r²SCAN's were 20 to 26% too small at three Ga, 43% at the one Zn, and up to 17% too large at three O. With semicore potentials, which we tried afterwards, its median miss was 18%. We found none at In or H, or in a film.", "series": "Quadrupole couplings: oxygen vacancies in amorphous In–Ga oxide (In:Ga = 1:5)", "cell": {"name": "cell 8, site 93", "atoms_with_no_defect": "In12 Ga60 O108", "side_Å": 12.98, "film's_density_g/cm³": 5.5}, "charge": "0", "metals_about_the_vacant_site_in_the_perfect_film": "InGa2", "atoms_within_4_Å_of_the_defect_or_described_below,_by_their_numbers_in_this_cell,_xyz_in_Å": "the vacant site: 0.00 0.00 0.00; Ga 16: -0.61 1.07 0.42; Ga 21: 0.88 -0.66 -0.88; O 148: -1.87 -0.31 1.03; O 143: 0.61 -2.48 -0.22; In 2: -0.98 -2.19 1.11; O 103: 1.62 0.79 2.32; O 137: -1.78 2.32 -0.47; O 76: 0.77 -0.94 -2.72; O 113: 2.77 -0.74 -0.84; O 90: -0.74 2.01 2.17; O 123: 1.77 1.82 -1.85; O 157: 0.61 3.11 0.22; Ga 40: 0.54 -0.31 3.28; O 85: 0.39 -2.04 2.63; O 127: -2.78 -1.21 -1.85; O 112: -0.80 1.26 -3.30; In 0: -1.21 -0.89 -3.34; Ga 67: 3.33 0.97 -1.29; Ga 64: -3.55 0.32 1.53; Ga 52: 0.49 3.35 2.03; O 107: 3.34 2.11 0.22; Ga 30: 3.31 1.16 1.83", "nuclei": [{"nucleus": "¹⁷O of atom 85", "is": "the most changed O within 4 Å", "neighbours_(and_how_many_O_each_metal_has)": "Ga at 1.86 Å (4 O), Ga at 1.87 Å (5 O), In at 2.05 Å (5 O)", "from_the_defect_Å": 3.35, "in_the_perfect_film": "Ga at 1.88 Å (4 O), Ga at 1.91 Å (4 O), In at 2.14 Å (5 O)", "moved_from_there_Å": 0.23, "in_the_perfect_film_in_r²SCAN": {"C_Q_MHz": 5.42, "η": 0.43}, "C_Q_MHz": {"r²SCAN": 5.88, "LAK": 5.43, "HSE06": 6.13}, "η": {"r²SCAN": 0.5, "LAK": 0.55, "HSE06": 0.47}}, {"nucleus": "⁷¹Ga of atom 21", "is": "a metal with a share of the trapped electrons", "neighbours": "O at 1.86, 1.90 and 1.96 Å; nearest metal Ga at 2.62 Å", "from_the_defect_Å": 1.41, "in_the_perfect_film": "O at 1.80, 1.82, 1.84 and 1.90 Å; nearest metal In at 2.93 Å", "moved_from_there_Å": 0.41, "s_electrons_gained_in_r²SCAN": 0.09, "in_the_perfect_film_in_r²SCAN": {"C_Q_MHz": 18.6, "η": 0.37}, "C_Q_MHz": {"r²SCAN": -23.3, "LAK": -24.8, "HSE06": -24.2}, "η": {"r²SCAN": 0.54, "LAK": 0.52, "HSE06": 0.53}}, {"nucleus": "⁷¹Ga of atom 16", "is": "a metal with a share of the trapped electrons", "neighbours": "O at 1.93, 1.96 and 2.00 Å; nearest metal Ga at 2.62 Å", "from_the_defect_Å": 1.3, "in_the_perfect_film": "O at 1.84, 1.85, 1.87 and 1.91 Å; nearest metal In at 3.04 Å", "moved_from_there_Å": 0.66, "s_electrons_gained_in_r²SCAN": 0.07, "in_the_perfect_film_in_r²SCAN": {"C_Q_MHz": 17.3, "η": 0.57}, "C_Q_MHz": {"r²SCAN": -20.8, "LAK": -22.4, "HSE06": -21.7}, "η": {"r²SCAN": 0.45, "LAK": 0.41, "HSE06": 0.44}}], "other_atoms_within_4_Å": {"columns": "the atom (and its neighbours), its distance from the defect in Å, C_Q in MHz in the perfect film in r²SCAN, the same here in r²SCAN, LAK and HSE06, and η here in r²SCAN", "rows": ["O 148 (InGa2) 2.15 5.33 5.91 5.55 6.09 0.41", "O 143 (InGa2) 2.56 5.35 5.85 5.42 6.06 0.79", "In 2 (5 O) 2.65 202 228 226 236 0.81", "O 103 (Ga2) 2.94 -6.23 -7.06 -6.72 -7.30 0.12", "O 137 (Ga3) 2.96 5.69 5.59 5.24 5.80 0.34", "O 76 (In2Ga) 2.98 3.80 4.78 4.47 5.00 0.52", "O 113 (Ga3) 2.99 4.54 4.86 4.58 4.99 0.39", "O 90 (Ga3) 3.05 5.62 5.67 5.35 5.88 0.18", "O 123 (InGa2) 3.14 4.06 4.08 3.89 4.24 0.46", "O 157 (Ga3) 3.17 4.40 2.90 2.79 3.02 0.86", "Ga 40 (4 O) 3.34 -19.3 -17.1 -17.2 -17.9 0.35", "O 127 (InGa2) 3.55 -3.00 4.07 3.83 4.28 0.73", "O 112 (In2Ga) 3.63 5.44 5.53 5.16 5.74 0.51", "In 0 (6 O) 3.66 174 210 208 220 0.99", "Ga 67 (4 O, was 5 O) 3.70 -15.3 -16.1 -16.3 -16.8 0.90", "Ga 64 (4 O, was 5 O) 3.88 12.4 -14.9 -14.9 -15.2 0.93", "Ga 52 (4 O) 3.95 22.7 24.8 24.8 25.6 0.71", "O 107 (Ga3) 3.96 5.24 5.64 5.38 5.79 0.59", "Ga 30 (4 O) 3.96 19.2 15.4 15.5 16.1 0.91"]}, "run_times": ["r²SCAN ground state, with core levels and field gradients, in VASP, 2 runs (179 to 180 atoms): 563 to 735 s each on 16 vCPUs (AMD EPYC, Intel Xeon).", "LAK ground state, with core levels and field gradients, in VASP (179 atoms): 698 s on 16 vCPUs (Intel Xeon).", "HSE06 ground state, with core levels and field gradients, in VASP (179 atoms): 3,457 s on 16 vCPUs (AMD EPYC)."]}